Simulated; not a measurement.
{"formula": "Y4Al2P", "space_group": "C2/m", "property": "relaxed structure and formation energy", "method": {"name": "r²SCAN", "program": "dft", "known_error": "On alloys and other crystals with few anions or none in our tests, it missed measured formation enthalpies by 0.05 eV per atom and volumes by 1.5% on average. Its competing phases and elements may have used any of our builds. Put on one zero, their energies agreed within 0.13 meV per atom in nine of ten, but about one magnetic run in fifty ended in another state."}, "notes": ["A learned potential took the relaxation's first steps, and DFT finished it. No distortion of lower symmetry was looked for, except any that an order of spins or orbitals brings, so the crystal may be unstable against one.", "The hull is built from a list of measured and predicted phases of these elements, in the same method. Most of those were relaxed by a learned potential and then loosely by DFT, which in a few left the potential's cell as it was.", "In our tests the cohesive energies of 22 transition metals missed by 0.4 eV per atom on average, and a compound carries its elements' errors in proportion.", "The states at the Fermi level are averaged over about 0.1 eV.", "A label such as Y1 counts that element's sites, in the structure's order.", "The formation energy is relative to hcp Y (ferromagnetic in r²SCAN, unlike the real metal; the moments lower that metal by about 40 meV per Y atom), fcc Al and black P (measured enthalpies usually start from red P or else from white P, which lies higher).", "Our list of phases has no other structure of this formula, so none was compared."], "caution": "Some of these results are doubtful; see the notes after them.", "values": {"formation_energy_eV_per_atom": -0.755, "energy_above_hull_meV_per_atom": 66, "cohesive_energy_eV_per_atom": 4.62, "band_gap_eV": 0.0, "states_at_fermi_level_per_eV_per_atom": 0.66, "unenhanced_sommerfeld_coefficient_mJ_per_K2_per_mol_of_atoms": 1.56, "density_g_per_cm3": 4.01, "volume_Å3_per_atom": 26.05, "magnetic_order": "ferromagnetic", "kind_of_order_is_decided_in_this_method": false, "net_moment_μB_per_formula_unit": 1.45, "dimensions_of_bonding": 3, "is_polar": false, "nearest_neighbours_Å": {"Al–Al": 2.69, "Y–P": 2.75}, "neighbours": {"Y1": "1 P at 2.75 Å and 4 Al (2 at 3.12 and 2 at 3.20 Å)", "Y2": "2 P at 2.75 Å (98° apart), 3 Al (2 at 3.06 and 1 at 3.39 Å) and 3 Y (2 at 3.56 and 1 at 3.62 Å)", "Al": "1 Al at 2.69 Å and 7 Y at 3.06 to 3.39 Å", "P": "6 Y at 2.75 Å [PY₆ octahedron, angles 82 to 98°]"}, "lowest_mixture_of_other_formulas": [{"formula": "Y3Al2", "space_group": "I4/mcm", "share_of_atoms": 0.714, "formation_energy_eV_per_atom": -0.4, "structure_is_by_analogy": true}, {"formula": "YP", "space_group": "Fm-3m", "share_of_atoms": 0.286, "formation_energy_eV_per_atom": -1.872, "structure_is_from": "the Materials Project"}], "energy_above_that_mixture_meV_per_atom": 66}, "structure": {"cell": {"a": 12.103, "b": 4.152, "c": 8.711, "beta": 123.58}, "sites": [["Y", "4i", 0.0884, 0, 0.3667], ["Y", "4i", 0.3261, 0, 0.9178], ["Al", "4i", 0.3786, 0, 0.3431], ["P", "2a", 0, 0, 0]], "relaxed_in": "r²SCAN", "before_relaxation": {"source": "a calculated one from the Alexandria database", "space_group": "C2/m", "cell": {"a": 12.145, "b": 4.122, "c": 8.743, "beta": 123.7}, "sites": [["Y", "4i", 0.0892, 0, 0.365], ["Y", "4i", 0.3272, 0, 0.9209], ["Al", "4i", 0.378, 0, 0.3421], ["P", "2a", 0, 0, 0]]}}, "notes_on_the_results": {"notes": ["The magnetic order is undecided, since a rougher run with opposed spins, which are slight within the atomic spheres, ended near or below parallel spins and wasn't followed up. DFT often gives a metal weak moments that the real one lacks, so this one's may not be real."]}, "run_times": {"relaxation_and_ground_state": ["The learned potential PET-MAD, first guess at the structure, which DFT may not use (7 atoms): 15 s on 4 vCPUs (AMD EPYC).", "r²SCAN single point, 2 runs (7 atoms): 10 s (240 k-points, light settings) and 13 s (60 k-points, spin-polarised) on 4 vCPUs (AMD EPYC).", "r²SCAN single point, 10 runs: from 7 s (7 atoms, 480 k-points) to 33 s (14 atoms, 120 k-points, spin-polarised, light settings) on 16 vCPUs, summing to 2.9 min.", "r²SCAN relaxation, 2 runs (7 atoms, 200 k-points): 11 s (6 steps) and 19 s (spin-polarised, 7 steps) on 16 vCPUs.", "r²SCAN single point with band energies (7 atoms, 480 k-points, bands at 347 k-points, spin-polarised): 18 s on 16 vCPUs (AMD EPYC).", "Together these used 61 vCPU-minutes."]}}